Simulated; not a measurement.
{"formula": "Cu2CdSnSe4", "space_group": "I-42m", "property": "point defect", "of": {"defect": "Sn on Cu's site"}, "method": {"name": "HSE06 supercell at one k-point, with the atoms held where r²SCAN left them after a search in PBEsol, and corrected for its size", "program": "VASP 6.6.1, with our DFT code for the band gap and the permittivities, our DFT code for the step to the valence-band top, and pydefect 0.10.1 for the correction", "known_error": "This sort of defect wasn't checked systematically, but donors' levels deeper than 0.1 eV were 0.3 eV from measured ones on average, and anion vacancies' 0.5 eV; those tests had no host whose gap r²SCAN closes. Any check of this hybrid's levels against measurement, here or in the notes, used r²SCAN's step from the supercell's highest filled level to the valence-band top. None was repeated with the hybrid's own step, which is used here. That step is calculated in our DFT code, and is taken to be the same in VASP."}, "notes": ["The values leave out spin–orbit coupling.", "The remaining notes are on the crystal's structure and ground state.", "r²SCAN puts Cu's and Ag's filled d levels too high, so such a compound's gap is typically 0.6 to 1.1 eV too narrow, and can close."], "caution": "Some of these results are doubtful; see the notes after them.", "values": {"host_band_gap_eV": 0.61, "stable_charges": [3, 2, 1, 0], "further_charges_may_be_stable": true, "transition_levels": [{"charges": "+3/+2", "above_valence_band_eV": 0.07, "below_conduction_band_eV": 0.54}, {"charges": "+2/+1", "above_valence_band_eV": 0.19, "below_conduction_band_eV": 0.42}, {"charges": "+1/0", "above_valence_band_eV": 0.61, "below_conduction_band_eV": 0.0, "kind": "shallow donor"}]}, "structure": {"cell": {"a": 5.853, "c": 11.467}, "sites": [["Cu", "4d", 0, 0.5, 0.25], ["Cd", "2a", 0, 0, 0], ["Sn", "2b", 0, 0, 0.5], ["Se", "8i", 0.2441, 0.2441, 0.3595]], "relaxed_in": "r²SCAN", "starting_structure": "a measured one from the Crystallography Open Database"}, "ground_state": {"method": "r²SCAN", "program": "our DFT code", "energy_above_hull_meV_per_atom": 7, "magnetic_order": "none"}, "notes_on_the_results": {"notes": ["Charges from +3 to +1 were calculated, in a supercell of 48 atoms whose images lie 10.9 Å apart. There, at one mean-value k-point, away from Γ, VASP relaxed nine defect structures with PBEsol, and then, with r²SCAN, the best at each charge that the defect held. A relaxation stops, often at its first step in the second functional, once it is predicted to gain under 4 meV more in the first or 8 meV in the second, and that gain is counted. One that runs out of steps may have up to 50 meV left. The size correction (after Kumagai and Oba) uses a static permittivity of 17.0 to 19.5 by axis, from our DFT code's perturbation theory with r²SCAN. That functional gives this crystal next to no gap, so the permittivity is a rough one, from a coarse k-mesh that avoids the points of high symmetry.", "VASP then ran HSE06 on three of the defect's structures and on the perfect cell, with the atoms held. Those are the states that were stable in r²SCAN or might become so, and the hybrid hasn't tested any other charge. The valence-band top is the perfect cell's highest level, moved by HSE06's own step from its k-point to the true top, and the gap of 0.6 eV is HSE06's by our DFT code. The step from the perfect cell's highest filled level to the valence-band top is 0.17 eV, by two HSE06 runs in our DFT code on r²SCAN's structures: the perfect supercell at its one k-point, and the crystal's own cell on a k-mesh. Having only one k-point shifts that level, usually downwards through the exact exchange, and counting the step from it cancels that error.", "As the Fermi level rises through the gap, the defect's charge goes from +3 to +2, then +1, then 0. (+3/+2) lies 0.07 eV above the valence-band top and 0.54 eV below the conduction-band bottom. (+2/+1) lies 0.19 eV above the valence-band top and 0.42 eV below the conduction-band bottom. (+1/0) is shallow: no supercell had that charge, and a hydrogen-like model with a calculated band mass of 0.078 free-electron masses binds it by under 0.01 eV. No negative state was found to be stable in the gap.", "Counting from the valence-band top, the study from r²SCAN's energies, in the same gap, has (+3/+2) at 0.17 eV; (+2/+1) at 0.34 eV; (+1/0) shallow, under 0.01 eV from the conduction-band bottom by a hydrogen-like model.", "At a charge of +3, it has 4 Se at 2.61 Å, where Cu had 4 Se at 2.42 Å. At a charge of +2, with one unpaired electron and 78% of the atoms' spin on one Sn and four Se, it has 4 Se at 2.73 Å, where Cu had 4 Se at 2.42 Å. At a charge of +1, it has 4 Se at 2.84 to 2.87 Å, where Cu had 4 Se at 2.42 Å.", "No run was made at a charge of 0, so a deeper state there isn't ruled out. No run was made at a negative charge, since the search stops where PBEsol shows no level of the defect's own for more electrons, so such a state isn't ruled out. That near the valence-band top, and at so high a charge, (+3/+2) and (+2/+1) may not lie in the gap at all, given the error of the correction for the cell's size. Not every starting structure settled in the search for a distortion that traps an electron at a charge of +3, so a lower state at a charge of +2 may have been missed.", "With so narrow a gap in r²SCAN the bands are far from parabolic, so the band mass is rough, and so is a shallow level's depth. Only the nearest neighbours are listed, so longer bonds may be left out.", "A shallow level's depth isn't the hybrid's own, since the model takes its mass and permittivity from the study in r²SCAN. The charge +2 is stable by only 0.06 eV, which is within this method's error, so it may not be stable at all."]}, "run_times": {"this_property": ["Our DFT code, r²SCAN single point (8 atoms, 75 k-points): 9 s on 4 vCPUs (AMD EPYC).", "Our DFT code, HSE06 single point with band energies, 2 runs (8 atoms, 75 k-points): 44 s (bands at 2 k-points) and 60 s (bands at 3 k-points) on 16 vCPUs (AMD EPYC).", "Our DFT code, HSE06 single point (8 atoms, 75 k-points): 31 s on 16 vCPUs (AMD EPYC).", "Our DFT code, r²SCAN single point with band energies (8 atoms, 5×5×5 k-mesh, bands at 4 k-points): 32 s on 4 vCPUs (Intel Xeon).", "Our DFT code, r²SCAN DFPT permittivity and Born charges with their ground state (8 atoms, 75 k-points): 49 min on 4 vCPUs (Intel Xeon).", "Our DFT code, r²SCAN DFPT Γ-point phonons with their ground state (8 atoms, 75 k-points): 12 min on 16 vCPUs (AMD EPYC).", "pydefect, finite-size charge corrections, 21 runs: 2 to 3 s each on 4 vCPUs, summing to 48 s.", "Our DFT code, HSE06 single point of the perfect supercell for the step to the valence-band top (48 atoms, 1 k-point): 50 s on 16 vCPUs (Intel Xeon).", "Our DFT code, HSE06 single point with band edges for the step to the valence-band top (8 atoms, 125 k-points): 50 s on 16 vCPUs (Intel Xeon).", "Its runs, timed or not, include those on the perfect crystal, and the semilocal search for the defect's structures."]}}